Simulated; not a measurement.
{"formula": "SiO2", "space_group": "I-42d", "property": "shifts of the vibrations at Γ with pressure", "method": {"name": "harmonic modes at Γ, from force constants by perturbation theory in r²SCAN, in cells with 2% less and more volume, with the shape and atoms relaxed", "program": "The DFT code, with our own scripts for the modes and their slopes", "known_error": "In our tests on 14 insulators without moments, half of 62 measured slopes, all under 10 cm⁻¹ per GPa, were met within 0.4, and nine in ten within 1.1."}, "notes": ["A Grüneisen parameter is −d ln ν/d ln V, and a slope is that times the frequency over the bulk modulus, both at zero pressure and 0 K.", "In our tests, two codes' Grüneisen parameters differed by up to 0.15 for lines above 170 cm⁻¹, and mostly by up to 0.4 for those from 90 to 150, and none under 90 was compared. For a line near 90 cm⁻¹ that pressure softens fast, they were −5.9 and −4.4.", "Polar modes are taken at their transverse frequencies.", "The remaining notes are on the crystal's structure and ground state.", "A real form can lie above another if it is made at high pressure or temperature. DFT can also misrank two forms, as r²SCAN puts rutile above anatase, and hcp Co above bcc.", "The gap in r²SCAN is typically 20 to 30% too narrow, by our tests."], "caution": "The crystal's structure or ground state is in some doubt; see the notes after the results.", "values": {"highest_mode_slope_cm-1_per_GPa": -14.4, "highest_mode_gruneisen_parameter": -0.29, "least_gruneisen_parameter_of_modes_from_50_cm-1": -0.29, "modes": [{"frequency_cm-1": 141, "symmetry": "E", "allowed_in": "Raman and infrared", "gruneisen_parameter": 3.1, "slope_cm-1_per_GPa": 19.4, "kinetic_energy_and_motion": "O 98%"}, {"frequency_cm-1": 333, "symmetry": "A1", "allowed_in": "Raman", "gruneisen_parameter": 3.39, "slope_cm-1_per_GPa": 49.1, "kinetic_energy_and_motion": "O 100%"}, {"frequency_cm-1": 375, "symmetry": "A2", "allowed_in": "neither Raman nor infrared", "gruneisen_parameter": 0.14, "slope_cm-1_per_GPa": 2.3, "kinetic_energy_and_motion": "O 100%"}, {"frequency_cm-1": 432, "symmetry": "B1", "allowed_in": "Raman", "gruneisen_parameter": 0.8, "slope_cm-1_per_GPa": 15.0, "kinetic_energy_and_motion": "O 90%"}, {"frequency_cm-1": 445, "symmetry": "B2", "allowed_in": "Raman and infrared", "gruneisen_parameter": 0.11, "slope_cm-1_per_GPa": 2.1, "kinetic_energy_and_motion": "O 70%, Si 30%"}, {"frequency_cm-1": 466, "symmetry": "E", "allowed_in": "Raman and infrared", "gruneisen_parameter": 0.28, "slope_cm-1_per_GPa": 5.7, "kinetic_energy_and_motion": "O 58%, Si 42%"}, {"frequency_cm-1": 769, "symmetry": "B1", "allowed_in": "Raman", "gruneisen_parameter": 0.28, "slope_cm-1_per_GPa": 9.5, "kinetic_energy_and_motion": "Si 90%"}, {"frequency_cm-1": 783, "symmetry": "E", "allowed_in": "Raman and infrared", "gruneisen_parameter": 0.37, "slope_cm-1_per_GPa": 12.7, "kinetic_energy_and_motion": "Si 86%"}, {"frequency_cm-1": 1080, "symmetry": "B2", "allowed_in": "Raman and infrared", "gruneisen_parameter": -0.11, "slope_cm-1_per_GPa": -5.2, "kinetic_energy_and_motion": "O 77%, Si 23%; stretches Si–O"}, {"frequency_cm-1": 1090, "symmetry": "E", "allowed_in": "Raman and infrared", "gruneisen_parameter": -0.05, "slope_cm-1_per_GPa": -2.5, "kinetic_energy_and_motion": "O 76%, Si 24%; stretches Si–O"}, {"frequency_cm-1": 1131, "symmetry": "A2", "allowed_in": "neither Raman nor infrared", "gruneisen_parameter": -0.29, "slope_cm-1_per_GPa": -14.4, "kinetic_energy_and_motion": "O 100%; stretches Si–O"}], "bulk_modulus_GPa": 23, "percent_change_of_axes_for_1_percent_of_volume": {"a": 0.45, "c": 0.1}}, "measured": ["Measured on SiO2 (P42/mnm): bulk modulus 316.1 GPa (single crystal, Hill average of measured single-crystal constants).", "Measured on SiO2 (phase not stated): bulk modulus 37.8 GPa (298 K, crystalline, molar volume 22.69 cm3).", "Measured on SiO2 (rutile type, P42/mnm): bulk modulus 313 GPa (single crystal, single-crystal XRD compression)."], "structure": {"cell": {"a": 4.951, "c": 7.315}, "sites": [["Si", "4a", 0, 0, 0], ["O", "8d", 0.0972, 0.25, 0.125]], "relaxed_in": "r²SCAN", "starting_structure": "a calculated one from the Materials Project"}, "ground_state": {"method": "r²SCAN", "program": "dft", "energy_above_hull_meV_per_atom": 6, "magnetic_order": "none"}, "notes_on_the_results": {"notes": ["A separate calculation of its harmonic spectrum, by frozen waves, found no imaginary mode at its own wavevectors.", "The remaining notes are on the crystal's structure and ground state.", "The crystal lies 6 meV per atom above another structure of this formula, a measured one (COD 9005017) in space group P3_221."]}, "run_times": {"this_property": ["r²SCAN relaxation in a fixed cell, 5 runs (6 atoms, 432 k-points): from 10 s (3 steps) to 14 s (4 steps) on 4 vCPUs (AMD EPYC), summing to 57 s.", "r²SCAN DFPT Γ-point phonons with their ground state, 3 runs (6 atoms, 5×5×5 k-mesh): 13 to 14 s each on 4 vCPUs (AMD EPYC), summing to 40 s.", "Together these used 6.5 vCPU-minutes."]}}